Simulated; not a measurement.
{"title": "Diffusion of Ag through RuTi, by Ru vacancies", "series": ["Ag in intermetallic compounds, on a host atom's site", "Guests in RuTi, on the Ru site"], "method": "Plane-wave PAW DFT in our DFT code, in a neutral periodic cell of the ideal crystal, of fixed size, at 0 K, with no zero-point energy or spin–orbit coupling. The learned potential PET-OMat-S 1.0 proposed starting structures, and gives none of the values. r²SCAN relaxed them with quicker settings: a 2×2×2 k-mesh, a smearing of 0.2 eV, coarser grids, larger cores for a host's late metals, and plane waves that fade out around 390 eV. r²SCAN's energies are single points at those structures, on a 5×5×5 mesh (interpolated from a coarser one) with that cutoff at 450 eV and a search for lower electronic and magnetic states, and are extrapolated from a smearing of 0.1 eV to none. PBEsol, RPBE and optB86b-vdW gave single points on the coarse mesh, with spin only where r²SCAN has moments and with those structures stretched to each one's own lattice, and take r²SCAN's correction for the mesh.", "search": "The potential found 7 forms and tried 35 paths between them. r²SCAN then made 7 relaxations, screened the saddles that could matter by single points, and made 2 climbing-image elastic bands, from bent starts. No saddle's vibrations were calculated. The search allows one vacancy, within 5.6 Å of the guest, and at most one host atom on a wrong site, so it leaves out clusters of vacancies. This is diffusion through the perfect lattice, while in a real film grain boundaries are often much faster.", "definitions": "The migration barrier is the highest saddle of the lowest path found on which the guest can travel without end, over the defect's lowest form. The pair has to travel as a whole, so the vacancy must also get round the guest, or leave it and come back. A binding energy is positive where the two attract. The activation energies are the highest saddle over the lone guest on its site, with and without the cost of making the vacancy, and hold at low temperature while few guests are paired. But where a vacancy costs less than the binding energy, most guests on these sites are paired in equilibrium, so the one with equilibrium vacancies counts from the pair, and equals the migration barrier. Clusters aren't allowed for. A guest that prefers another sort of site has to pay that difference too. A removed host atom goes to a reservoir at either of two limits. Each is where the host meets that pure element (hexagonal close-packed Ru; hexagonal close-packed Ti) or, if that comes first, where the other element's vacancies cost nothing. Each method has its own limits, which are named as in r²SCAN. These are outer bounds, which ignore antisites, the host's other compounds and any that the guest would form. A relaxation volume is by how much the defect would swell a free crystal, and directions are on the conventional cell's three axes.", "known_errors": "Against measurements, the main method's activation energies with equilibrium vacancies, taken at a pure element's chemical potential or midway between the two and not at these records' narrower limits, were 51% off on average (2.25 eV, and at worst 101% too high, for Mo in MoSi₂) for 10 cases in TiC, ZrC, NbC, NiAl, MoSi₂, TiSi₂, CoSi₂ and TiN, and 9 were too high. That misses our mark for the values. The other functionals erred alike. The cell's size and the search's limits explain a part. The rest, which wasn't tested, is probably that real samples are off stoichiometry, and diffuse by clusters of defects or along boundaries. So diffusion in a real film may be many decades faster. The barrier wasn't checked apart from the other terms. In tests, a final mesh 1.6 times as dense moved 9 barriers by 0.01 eV on average (0.4% of their size, and 0.03 eV at most), and 21 vacancies' formation energies by 0.03 eV on average (1.4% of their size, and 0.13 eV at most). Cells of twice the size moved 14 barriers by 0.09 eV on average (3.0% of their size, and 0.39 eV at most), and 12 vacancies' formation energies by 0.07 eV on average (2.3% of their size, and 0.29 eV at most). VASP in our DFT code's place moved 7 barriers by 0.01 eV on average (0.3% of their size, and 0.02 eV at most), and 4 vacancies' formation energies by 0.01 eV on average (0.3% of their size, and 0.02 eV at most). The search can miss a lower path or form. Of 53 routes that a test searched again, twice as hard and with other potentials, 4 ended with a saddle or a resting form over 0.1 eV lower, and 2 with one that much higher, by up to 23% of the barrier. Binding energies are less sure in proportion. The denser mesh moved 7 of them by 0.03 eV on average (9% of their size, and 0.06 eV at most), and the larger cells moved 10 by 0.04 eV (10%, and 0.14 eV at most).", "doubts": ["Some of these results are doubtful; see the notes after them."], "host": {"name": "RuTi", "structure": "CsCl type", "space_group": "Pm-3m (221)", "r²SCAN lattice constants, Å": [3.066, 3.066, 3.066], "r²SCAN bulk modulus, GPa": 229, "supercell": "108 sites, at least 13.01 Å from their images", "formation energy, eV per atom": {"r²SCAN": -0.85, "PBEsol": -0.75, "RPBE": -0.74, "optB86b-vdW": -0.76}, "r²SCAN mean Bader charges, e": {"Ru": -1.45, "Ti": 1.45}, "r²SCAN chemical potentials, in eV from the pure elements'": {"Ru-rich": {"Ru": 0.0, "Ti": -1.7}, "Ti-rich": {"Ru": -1.7, "Ti": 0.0}}}, "values": {"migration barrier, eV": {"r²SCAN": 4.0, "PBEsol": 3.89, "RPBE": 3.64, "optB86b-vdW": 3.78}, "vacancy's formation energy, eV": {"against pure Ru": {"r²SCAN": 2.89, "PBEsol": 2.72, "RPBE": 2.51, "optB86b-vdW": 2.67}, "Ru-rich": {"r²SCAN": 2.89, "PBEsol": 2.72, "RPBE": 2.51, "optB86b-vdW": 2.67}, "Ti-rich": {"r²SCAN": 1.19, "PBEsol": 1.21, "RPBE": 1.03, "optB86b-vdW": 1.14}}, "activation energy with equilibrium vacancies, eV": {"Ru-rich": {"r²SCAN": 6.78, "PBEsol": 6.53, "RPBE": 6.09, "optB86b-vdW": 6.39}, "Ti-rich": {"r²SCAN": 5.09, "PBEsol": 5.02, "RPBE": 4.61, "optB86b-vdW": 4.86}}, "binding energy of the lowest pair, eV": {"r²SCAN": 0.1, "PBEsol": 0.07, "RPBE": 0.07, "optB86b-vdW": 0.06}, "activation energy at a fixed concentration of vacancies, eV": {"r²SCAN": 3.9, "PBEsol": 3.82, "RPBE": 3.58, "optB86b-vdW": 3.72}, "r²SCAN binding energy of a pair 5.31 Å apart, eV": 0.1, "the path's highest hop that moves the guest": {"in which": "the guest moves 3.1 Å", "its top over the lowest pair, eV": {"r²SCAN": 3.38, "PBEsol": 3.37, "RPBE": 3.08, "optB86b-vdW": 3.25}}, "directions": "That barrier is for travel in all three dimensions.", "agreement": "r²SCAN, PBEsol, RPBE and optB86b-vdW put the migration barrier from 3.64 to 4.00 eV, a spread of 9% of r²SCAN's value."}, "rates": {"about": "Each is log₁₀ of a rate in s⁻¹, as ν exp(−E/kT) with that functional's energy. ν is 4.5 THz, the frequency in a sine-shaped well of the limiting hop's r²SCAN height, length and mass. That leaves out the entropy and the number of equivalent hops, which can add two or more decades, and an error of 0.1 eV is 0.75 decades at 400 °C.", "one pair's passages over the highest saddle": {"100 °C": {"r²SCAN": -41.3, "PBEsol": -39.9, "RPBE": -36.6, "optB86b-vdW": -38.4}, "400 °C": {"r²SCAN": -17.3, "PBEsol": -16.5, "RPBE": -14.6, "optB86b-vdW": -15.6}, "800 °C": {"r²SCAN": -6.1, "PBEsol": -5.6, "RPBE": -4.5, "optB86b-vdW": -5.1}}}, "the lowest form, in r²SCAN": {"form": "The guest is on a site of Ru, 0.05 Å from its centre. Empty site: Ru (5.3 Å from the guest).", "guest's nearest atoms' distances, Å": {"Ti": [2.69, 2.7, 2.7, 2.73, 2.73, 2.73, 2.75, 2.76], "Ru": [3.04, 3.04, 3.04, 3.1, 3.1, 3.1]}, "guest's Bader charge, e": -1.0, "guest's Bader volume, Å³": 18.5, "guest's moment, μB": 0.0, "relaxation volume, Å³": 0.5, "atoms around the guest (x y z from it, Å)": "Ti -1.54 1.54 -1.59; Ti -1.54 -1.59 1.54; Ti 1.59 1.54 1.54; Ti -1.53 -1.60 -1.59; Ti 1.60 1.53 -1.59; Ti 1.60 -1.59 1.53; Ti 1.59 -1.59 -1.59; Ti -1.59 1.59 1.59; Ru 0.03 -0.03 3.04; Ru -3.04 -0.03 -0.03; Ru 0.03 3.04 -0.03; Ru 0.03 -0.03 -3.10; Ru 0.03 -3.10 -0.03; Ru 3.10 -0.03 -0.03"}, "the highest saddle, in r²SCAN": {"on a hop in which": "an atom of Ru moves 3.09 Å", "that atom's nearest atoms' distances, Å": {"Ti": [2.32, 2.33, 2.34, 2.34]}, "guest's nearest atoms' distances, Å": {"Ti": [2.69, 2.69, 2.71, 2.71, 2.73, 2.73, 2.75, 2.75], "Ru": [3.04, 3.05, 3.05, 3.1, 3.1, 3.41]}, "guest's Bader charge, e": -1.06, "guest's Bader volume, Å³": 19.3, "guest's moment, μB": 0.0, "relaxation volume, Å³": 5.7, "atoms around the guest (x y z from it, Å)": "Ti -1.57 1.57 -1.53; Ti 1.57 1.57 -1.53; Ti -1.57 -1.56 -1.56; Ti 1.57 -1.56 -1.56; Ti 1.55 1.53 1.65; Ti -1.55 1.53 1.65; Ti 1.71 -1.56 1.48; Ti -1.71 -1.56 1.48; Ru 0.00 0.01 -3.04; Ru 0.00 -3.05 0.03; Ru 0.00 3.05 0.05; Ru -3.10 0.01 0.02; Ru 3.10 0.01 0.02; Ru 0.00 -1.52 3.06"}, "path": {"about": "Energies here are r²SCAN's with the quicker settings, over form A, which is the lowest with the final ones. These hops can be repeated without end, and each round advances the guest by 1.77 Å along [1 -1 -1] on average.", "forms": {"A": {"energy, eV": 0.0, "form": "The guest is on a site of Ru, 0.05 Å from its centre. Empty site: Ru (5.3 Å from the guest)."}, "B": {"energy, eV": 0.01, "form": "The guest is on a site of Ru, 0.01 Å from its centre. Empty site: Ru (4.3 Å from the guest)."}, "C": {"energy, eV": 0.04, "form": "The guest is on a site of Ru, 0.02 Å from its centre. Empty site: Ru (3.1 Å from the guest)."}}, "hops": [{"from": "B", "to": "C", "in which": "an atom of Ru moves 3.09 Å", "top, eV": 4.04}, {"from": "C", "to": "C", "in which": "the guest moves 3.1 Å", "top, eV": 3.43}, {"from": "C", "to": "B", "in which": "an atom of Ru moves 3.09 Å", "top, eV": 4.04}]}, "notes_on_the_results": {"doubts": ["A host atom's hop limits the path, and atoms can take wrong sites well under its top. Cycles with two host atoms on wrong sites weren't tried, so the barrier is an upper bound."]}, "run_times": ["r²SCAN relaxation of the perfect supercell, in our DFT code (108 atoms): 68 s on 16 vCPUs (AMD EPYC).", "r²SCAN single points at the full cutoff, on the fine mesh with a search for lower electronic states, and on the coarse mesh, in our DFT code, 2 runs (107 to 108 atoms): 961 to 1,206 s each on 16 vCPUs (AMD EPYC).", "single points in PBEsol, RPBE, optB86b-vdW, in our DFT code, 2 runs (107 to 108 atoms): 183 to 217 s each on 8 vCPUs (AMD EPYC).", "relaxations of a reference crystal or molecule in each functional, in our DFT code, 8 runs (1 to 2 atoms): 6 to 16 s each on 8 vCPUs (AMD EPYC, Intel Xeon).", "a search for forms and paths with the learned potential PET-OMat-S 1.0, which only proposes structures (107 atoms): 467 s on 8 vCPUs (AMD EPYC).", "a stretch of the search for the lowest path, which is many r²SCAN relaxations and elastic bands, in our DFT code (107 atoms): 61 s on one H100.", "r²SCAN single points at the full cutoff, on the fine mesh with a search for lower electronic states, and on the coarse mesh, in our DFT code, 5 runs (107 to 108 atoms): 43 to 54 s each on one H100.", "single points in PBEsol, RPBE, optB86b-vdW, in our DFT code, 2 runs (107 to 108 atoms): 14 to 27 s each on one H100.", "a search for single sites' forms with the learned potential PET-OMat-S 1.0, which only proposes structures, 2 runs (107 to 108 atoms): 56 to 382 s each on 4 vCPUs (AMD EPYC, Intel Xeon).", "r²SCAN relaxations of one site, in our DFT code, 2 runs (107 to 108 atoms): 60 to 76 s each on 8 vCPUs (AMD EPYC)."]}